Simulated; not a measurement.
{"formula": "Zn2InGaO5", "space_group": "P6_3/mmc", "property": "phonon spectrum", "method": {"name": "harmonic phonons by finite displacements in r²SCAN", "program": "The DFT code for the forces and phonopy 4.13 for the interpolation, with our own scripts for the force constants and sums", "known_error": "In our tests of r²SCAN on insulators without moments, the highest optical frequency at Γ, without any longitudinal shift, was typically 1.3% from the measured one (91 crystals) and the entropy at 298 K 1.2% (62), with nine in ten within about 6 and 4%, but one soft polar mode was 30% too low."}, "notes": ["The force constants are from frozen waves at 4 distinct wavevectors, on a superlattice that is at least 6 Å across.", "The LO–TO splitting is from Born charges and ε∞ found by perturbation theory with r²SCAN.", "On a superlattice under 10 Å across the displacements may be off by 5% or more, since it has few of the long waves on which they rest.", "The sums over the modes are given whether or not the crystal survives to each temperature, and leave out anharmonicity and thermal expansion.", "An instability between the calculated wavevectors could be missed, as could a weak one to a uniform strain.", "The Debye temperature is that of a Debye spectrum with the same mean frequency, and can lie far from the usual one, which rests on the sound waves.", "The dispersion's lines are in the reciprocal axes of the conventional cell, and run from Γ up to the wave that doubles the primitive cell. A point with * is interpolated, which is least sure for the lowest branches, and can make a real mode imaginary. At ζ = 0 the longitudinal modes have their shift for that direction. On a superlattice under 10 Å across, a low mode with * can be off by half or more, as one was in our test of HfVGe.", "The remaining notes are on the crystal's structure and ground state.", "The gap of an oxide of Zn, Cd, In or tetravalent Sn in r²SCAN is often half the real one."], "structure": {"cell": {"a": 3.3, "c": 22.372}, "sites": [["Zn", "4f", "1/3", "2/3", 0.1357], ["In", "2a", 0, 0, 0], ["Ga", "2b", 0, 0, 0.25], ["O", "2c", "1/3", "2/3", 0.25], ["O", "4e", 0, 0, 0.1623], ["O", "4f", "1/3", "2/3", 0.0482]], "relaxed_in": "r²SCAN", "starting_structure": "a calculated one from the Materials Project"}, "values": {"has_imaginary_modes": false, "highest_frequency_cm-1": 663, "optical_frequencies_at_gamma_cm-1": [38, 38, 44, 44, 62, 62, 90, 97, 97, 99, 99, 104, 146, 146, 146, 146, 156, 199, 242, 243, 253, 342, 342, 342, 342, 347, 347, 347, 347, 361, 416, 416, 416, 416, 418, 418, 418, 418, 447, 497, 566, 566, 570, 570, 570, 570, 604, 619, 631, 636, 636], "frequencies_at_zone_boundary_cm-1": {"A": [21, 21, 21, 21, 49, 49, 56, 56, 56, 56, 98, 98, 98, 98, 140, 140, 146, 146, 146, 146, 219, 219, 258, 258, 342, 342, 342, 342, 347, 347, 347, 347, 416, 416, 416, 416, 418, 418, 418, 418, 447, 447, 566, 566, 570, 570, 570, 570, 604, 604, 631, 631, 636, 636], "M": [99, 99, 99, 104, 124, 126, 136, 137, 143, 146, 157, 158, 159, 167, 183, 183, 233, 235, 258, 261, 268, 271, 302, 303, 320, 320, 332, 332, 384, 401, 405, 407, 423, 425, 432, 435, 438, 454, 455, 475, 489, 509, 522, 527, 532, 538, 561, 564, 574, 577, 584, 584, 653, 653], "L": [99, 99, 101, 101, 125, 125, 136, 136, 145, 145, 156, 156, 164, 164, 183, 183, 234, 234, 259, 259, 270, 270, 303, 303, 320, 320, 332, 332, 392, 392, 406, 406, 423, 423, 433, 433, 454, 454, 456, 456, 502, 502, 524, 524, 536, 536, 563, 563, 576, 576, 584, 584, 653, 653]}, "dispersion_cm-1": {"(ζ, 0, 0)": {"ζ = 0": [0, 0, 0, 38, 38, 44, 44, 62, 63, 90, 97, 97, 99, 99, 104, 146, 146, 146, 147, 156, 199, 242, 243, 253, 342, 342, 342, 342, 347, 347, 347, 361, 381, 416, 416, 416, 418, 418, 419, 419, 447, 497, 513, 566, 566, 570, 570, 570, 604, 619, 631, 636, 636, 636], "ζ = 1/4*": [71, 72, 75, 81, 96, 99, 104, 104, 113, 118, 138, 145, 166, 166, 172, 179, 194, 199, 206, 211, 234, 235, 258, 262, 311, 313, 324, 324, 384, 385, 385, 387, 407, 425, 425, 427, 427, 436, 437, 458, 482, 492, 521, 521, 537, 545, 573, 576, 576, 578, 604, 604, 663, 663], "ζ = 1/2": [99, 99, 99, 104, 124, 126, 136, 137, 143, 146, 157, 158, 159, 167, 183, 183, 233, 235, 258, 261, 268, 271, 302, 303, 320, 320, 332, 332, 384, 401, 405, 407, 423, 425, 432, 435, 438, 454, 455, 475, 489, 509, 522, 527, 532, 538, 561, 564, 574, 577, 584, 584, 653, 653]}, "(ζ, ζ, 0)": {"ζ = 0": [0, 0, 0, 38, 38, 44, 44, 62, 63, 90, 97, 97, 99, 99, 104, 146, 146, 146, 147, 156, 199, 242, 243, 253, 342, 342, 342, 342, 347, 347, 347, 361, 381, 416, 416, 416, 418, 418, 419, 419, 447, 497, 513, 566, 566, 570, 570, 570, 604, 619, 631, 636, 636, 636], "ζ = 1/3*": [88, 92, 134, 137, 137, 139, 149, 149, 164, 164, 186, 186, 209, 211, 226, 226, 229, 229, 260, 260, 266, 266, 285, 285, 304, 304, 369, 376, 388, 402, 402, 403, 403, 405, 453, 469, 479, 479, 487, 487, 492, 494, 494, 499, 510, 510, 554, 554, 556, 556, 616, 616, 628, 628], "ζ = 1/2": [99, 99, 99, 104, 124, 126, 136, 137, 143, 146, 157, 158, 159, 167, 183, 183, 233, 235, 258, 261, 268, 271, 302, 303, 320, 320, 332, 332, 384, 401, 405, 407, 423, 425, 432, 435, 438, 454, 455, 475, 489, 509, 522, 527, 532, 538, 561, 564, 574, 577, 584, 584, 653, 653]}, "(0, 0, ζ)": {"ζ = 0": [0, 0, 0, 38, 38, 44, 44, 62, 62, 90, 97, 97, 99, 99, 104, 146, 146, 146, 146, 167, 199, 242, 243, 263, 342, 342, 342, 342, 347, 347, 347, 347, 416, 416, 416, 416, 418, 418, 419, 419, 447, 447, 566, 566, 570, 570, 570, 570, 604, 604, 631, 631, 636, 636], "ζ = 1/4*": [11, 11, 25, 31, 31, 50, 50, 60, 60, 73, 97, 97, 99, 99, 120, 146, 146, 146, 146, 158, 207, 232, 252, 262, 342, 342, 342, 342, 347, 347, 347, 347, 416, 416, 416, 416, 419, 419, 419, 419, 447, 447, 566, 566, 570, 570, 570, 570, 604, 604, 631, 631, 636, 636], "ζ = 1/2": [21, 21, 21, 21, 49, 49, 56, 56, 56, 56, 98, 98, 98, 98, 140, 140, 146, 146, 146, 146, 219, 219, 258, 258, 342, 342, 342, 342, 347, 347, 347, 347, 416, 416, 416, 416, 418, 418, 418, 418, 447, 447, 566, 566, 570, 570, 570, 570, 604, 604, 631, 631, 636, 636]}}, "density_of_states": {"bin_width_cm-1": 40, "percent_of_modes": [0, 2, 8, 12, 8, 6, 6, 5, 5, 5, 10, 7, 7, 6, 8, 2, 3]}, "mean_frequency_cm-1": 339, "mean_frequency_by_element_cm-1": {"Zn": 187, "In": 174, "Ga": 248, "O": 451}, "debye_temperature_of_the_mean_frequency_K": 650, "widest_gap_cm-1": 0, "zero_point_energy_meV_per_atom": 63.0, "vibrational_free_energy_meV_per_atom": {"50 K": 63, "100 K": 61, "200 K": 52, "298 K": 35, "600 K": -53, "1000 K": -227}, "vibrational_entropy_J_per_K_mol_atoms": {"50 K": 1.3, "100 K": 4.9, "200 K": 13.0, "298 K": 20.0, "600 K": 35.2, "1000 K": 47.4}, "isochoric_heat_capacity_J_per_K_mol_atoms": {"50 K": 3.0, "100 K": 8.0, "200 K": 15.5, "298 K": 19.5, "600 K": 23.3, "1000 K": 24.3}, "isochoric_specific_heat_at_298_K_J_per_g_K": 0.444, "mean_on_site_force_constant_N_per_m": {"Zn": 170, "In": 267, "Ga": 316, "O": 207}, "rms_displacement_along_one_axis_at_298_K_Å": {"Zn": 0.081, "In": 0.07, "Ga": 0.068, "O": 0.078}, "rms_displacement_along_one_axis_at_0_K_Å": {"Zn": 0.042, "In": 0.033, "Ga": 0.036, "O": 0.053}, "rms_displacement_by_axis_at_298_K_Å": {"Zn": {"c": 0.079, "perpendicular to c": 0.082}, "In": {"c": 0.084, "perpendicular to c": 0.062}, "Ga": {"c": 0.073, "perpendicular to c": 0.065}, "O": {"c": 0.078, "perpendicular to c": 0.078}}}, "ground_state": {"method": "r²SCAN", "program": "dft", "energy_above_hull_meV_per_atom": 16, "magnetic_order": "none"}, "notes_on_the_results": {"notes": ["The optical frequencies at Γ are without the shift of the longitudinal modes, which takes none above the highest.", "The zone's boundary is listed only where a wave doubles the cell. The softest mode there has 34% of its kinetic energy on Zn, 28% on In, 20% on O and 18% on Ga, and moves the atoms mostly perpendicular to c.", "The spectrum has no gap wider than 6 cm⁻¹."]}, "run_times": {"this_property": ["r²SCAN single point (18 atoms, 200 k-points): 17 s on 4 vCPUs (AMD EPYC).", "r²SCAN single point, 36 runs: from 16 s (18 atoms, 200 k-points) to 70 s (36 atoms, 100 k-points) on 16 vCPUs, summing to 22 min.", "r²SCAN DFPT permittivity and Born charges with their ground state (18 atoms, 128 k-points, further k-points of its own for the field's response): 34 s on 16 vCPUs (AMD EPYC).", "phonopy, phonon spectrum and thermal properties from given force constants (18 atoms): 4 s on 4 vCPUs (AMD EPYC).", "phonopy, phonon density of states from given force constants (18 atoms): 3 s on 4 vCPUs (AMD EPYC).", "phonopy, phonon dispersion from given force constants (18 atoms): 2 s on 4 vCPUs (AMD EPYC).", "Together these used 5.9 vCPU-hours."]}}